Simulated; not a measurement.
{"formula": "LiSc3Pa3S8", "space_group": "R-3m", "property": "Bader charges", "method": {"name": "r²SCAN, with Bader's analysis of the density", "program": "our DFT code", "known_error": "In our tests on over 100 crystals, our DFT code's and VASP's mean charges of an element differed by 0.01 e in the median, and by about 0.3 e at most, in perchlorates, where our DFT code's match a calculation with all the electrons."}, "notes": ["Sites are numbered by element in the order of the structure's list, and are given only where an element's atoms differ by 0.05 e or more.", "A Bader charge is not an oxidation state: in a salt it's usually smaller, and in an alloy it also counts how the atoms share the space.", "Our own script averages the atoms' charges, and gives any maximum of the density on a bond between two like atoms of a non-metal or metalloid to those atoms.", "Electrons between the atoms, as in an electride, count as an atom's unless the density has a maximum there.", "The values leave out spin–orbit coupling.", "The remaining notes are on the crystal's structure and ground state.", "Few compounds of Pa have been made, so a missing competing phase is likelier than usual.", "A partly filled 5f shell has several states in r²SCAN, and a calculation can end in one that is up to 0.1 eV per atom above the lowest, with another gap and another ranking of the magnetic orders. In our tests, r²SCAN's volumes for metals with moments on uranium, plutonium or americium ran from 6% too small to 15% too large.", "The ground state's moments on protactinium are the spins alone, without the orbital moments that spin–orbit coupling brings. The real moments on protactinium, and their order, may be quite different, and in many such metals they vanish.", "DFT can miss strong correlation in the 5f bands of protactinium, so the real states at the Fermi level may be quite different.", "r²SCAN can give a metal moments that are too large, or that the real one lacks, and can choose the wrong order."], "structure": {"cell": {"a": 7.476, "c": 19.052}, "sites": [["Li", "3a", 0, 0, 0], ["Sc", "9e", 0.5, 0, 0], ["Pa", "9d", 0.5, 0, 0.5], ["S", "6c", 0, 0, 0.2578], ["S", "18h", 0.1644, 0.8356, 0.5889]], "relaxed_in": "r²SCAN", "starting_structure": "a calculated one from the Alexandria database"}, "values": {"mean_charges_e": {"Li": 0.9, "Sc": 1.71, "Pa": 1.81, "S": -1.43}, "charges_of_unlike_sites_e": {"S1": -1.6, "S2": -1.38}, "mean_basin_volumes_Å3": {"Li": 3.6, "Sc": 10.6, "Pa": 21.0, "S": 26.1}}, "ground_state": {"method": "r²SCAN", "program": "our DFT code", "energy_above_hull_meV_per_atom": 34, "magnetic_order": "ferromagnetic"}, "run_times": {"this_property": ["Our DFT code, r²SCAN single point with Bader charges (15 atoms, 400 k-points, spin-polarised): 24 s on 16 vCPUs (AMD EPYC)."]}}